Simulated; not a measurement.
{"formula": "Mn6GaGe", "space_group": "P-6m2", "property": "plasma frequency and Fermi velocity", "method": {"name": "r²SCAN", "program": "The DFT code and BoltzTraP2 26.3.1", "known_error": "In our tests on 28 metals, its plasma frequencies missed the measured ones by 13% in the median and were mostly too high, most of all in the magnets Fe and FeSn, at 1.7 and 2.6 times the measured."}, "notes": ["BoltzTraP2 interpolated the bands from 301 irreducible k-points. The sums over the Fermi surface are at 300 K, without spin–orbit coupling, averaged over magnetic domains. The plasma frequency is Drude's, unscreened. All electrons are taken to have one mean free path λ, which isn't calculated. Correlations that make electrons heavier are left out.", "These are the figures of the magnetic order that is given, and can change much with that order.", "The remaining notes are on the crystal's structure and ground state.", "r²SCAN can give a metal moments that are too large, or that the real one lacks, and can choose the wrong order.", "r²SCAN's large moments on Mn made several metals' volumes over 5% too large in our tests."], "caution": "The crystal's structure or ground state is in some doubt; see the notes after the results.", "structure": {"cell": {"a": 5.385, "c": 4.401}, "sites": [["Mn", "3j", 0.5006, 0.4994, 0], ["Mn", "3k", 0.8337, 0.1663, 0.5], ["Ga", "1a", 0, 0, 0], ["Ge", "1d", "1/3", "2/3", 0.5]], "relaxed_in": "r²SCAN", "starting_structure": "a calculated one from the Materials Project"}, "values": {"plasma_frequency_eV": 2.98, "rms_fermi_velocity_1e5_m_per_s": 2.75, "resistivity_times_mean_free_path_1e-16_ohm_m2": 16.1, "lowest_plasma_frequency_eV": 2.69, "highest_plasma_frequency_eV": 3.11, "resistivity_times_mean_free_path_along_best_axis_1e-16_ohm_m2": 14.8, "resistivity_times_mean_free_path_along_worst_axis_1e-16_ohm_m2": 19.4, "spin_polarisation_of_current_percent": -22}, "ground_state": {"method": "r²SCAN", "program": "dft", "energy_above_hull_meV_per_atom": 31, "magnetic_order": "ferrimagnetic"}, "notes_on_the_results": {"notes": ["The plasma frequency is 3.11 eV in the ab plane and 2.69 along c, with a root mean square of 2.98.", "The resistivity times λ is 14.8 × 10⁻¹⁶ Ω m² in the ab plane and 19.4 along c, with a harmonic mean of 16.1.", "The mean plasma frequency is 1.86 eV for the majority spin and 2.32 eV for the minority spin, which add in squares. In these sums the two spins have 0.21 and 0.41 states per eV and atom, with root-mean-square velocities of 2.98 and 2.62 × 10⁵ m/s. With one relaxation time, the current's spin polarisation is 22%, in favour of the minority spin.", "The remaining notes are on the crystal's structure and ground state.", "A non-collinear magnetic order, of which none was calculated, is likely to be lower.", "In its magnetic order, a distortion strains the crystal by up to 0.5% and shifts atoms by up to 0.09 Å, which is averaged out in the structure that is given."]}, "run_times": {"this_property": ["r²SCAN single point with band energies, 3 runs (8 atoms, 1,100 k-points, spin-polarised): from 39 s (bands at 320 k-points) to 49 s (bands at 301 k-points) on 16 vCPUs (AMD EPYC), summing to 2.1 min.", "BoltzTraP2, band interpolation and Boltzmann transport, 2 runs (8 atoms, 12 bands): 5 s (125 irreducible k-points) and 6 s (301 irreducible k-points) on 4 vCPUs (AMD EPYC).", "Together these used 35 vCPU-minutes."]}}